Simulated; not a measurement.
{"formula": "Ga2AlTe3", "space_group": "C2/m", "property": "effective masses", "method": {"name": "r²SCAN+rVV10 without spin–orbit coupling or phonons, as the bare bands' conductivity masses, averaged over each edge's carriers at 300 K", "program": "The DFT code and BoltzTraP2 26.3.1", "known_error": "In our tests against HSE06 with spin–orbit coupling, r²SCAN's mean masses were 8% off for the electrons of 12 semiconductors and 13% off for the holes of nine, which were mostly too light."}, "notes": ["A carrier's mass is the harmonic mean over directions.", "The distance to the next band is the least at one k-point, among the states within 0.1 eV of the edge.", "Spin–orbit coupling on its heavy atoms can change the masses markedly.", "Coordinates of k are in the reciprocal axes of the conventional cell.", "The remaining notes are on the crystal's structure and ground state.", "The gap in r²SCAN+rVV10 is typically 20 to 30% too narrow, by our tests."], "structure": {"cell": {"a": 17.788, "b": 4.083, "c": 10.621, "beta": 106.38}, "sites": [["Ga", "4i", 0.0637, 0, 0.081], ["Ga", "4i", 0.2614, 0, 0.6909], ["Al", "4i", 0.3658, 0, 0.5793], ["Te", "4i", 0.0401, 0, 0.3223], ["Te", "4i", 0.3384, 0, 0.3226], ["Te", "4i", 0.345, 0, 0.9446]], "relaxed_in": "r²SCAN+rVV10", "starting_structure": "a calculated one from the Open Quantum Materials Database"}, "values": {"electron_mass_mₑ": 0.45, "electron_masses_by_direction_mₑ": {"along b": 0.35, "at 8° from the normal to the ab plane": 0.39, "at 8° from a": 0.83}, "electron_mass_within_layers_mₑ": 0.38, "electron_density_of_states_mass_mₑ": 1.1, "effective_density_of_conduction_states_at_300_K_per_cm3": 2.9e+19, "conduction_bottom_at": "near k = (0.67, 0, 0.22)", "distance_to_the_next_conduction_band_eV": 0.16, "hole_mass_mₑ": 0.67, "hole_masses_by_direction_mₑ": {"at 4° from a": 0.3, "along b": 1.1, "at 4° from the normal to the ab plane": 3.5}, "hole_mass_within_layers_mₑ": 0.94, "hole_density_of_states_mass_mₑ": 1.1, "effective_density_of_valence_states_at_300_K_per_cm3": 3e+19, "valence_top_at": "zone-boundary point k = (1, 0, −0.5)", "distance_to_the_next_valence_band_eV": 0.1}, "ground_state": {"method": "r²SCAN+rVV10", "program": "dft", "energy_above_hull_meV_per_atom": 0, "magnetic_order": "none"}, "run_times": {"this_property": ["r²SCAN+rVV10 single point with band energies, 6 runs (12 atoms, 36 k-points): from 10 s (bands at 43 k-points) to 26 s (bands at 320 k-points) on 16 vCPUs (AMD EPYC), summing to 1.9 min.", "r²SCAN+rVV10 single point with band energies (12 atoms, 36 k-points, bands at 1 k-point): 14 s on 4 vCPUs (AMD EPYC).", "BoltzTraP2, band interpolation and Boltzmann transport (12 atoms, 7 bands, 798 irreducible k-points): 28 s on 4 vCPUs (AMD EPYC).", "Together these used 34 vCPU-minutes."]}}